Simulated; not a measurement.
{"formula": "Ti3V2Ga3", "space_group": "Immm", "property": "Bader charges", "method": {"name": "r²SCAN, with Bader's analysis of the density", "program": "our DFT code", "known_error": "In our tests on over 100 crystals, our DFT code's and VASP's mean charges of an element differed by 0.01 e in the median, and by about 0.3 e at most, in perchlorates, where our DFT code's match a calculation with all the electrons."}, "notes": ["Sites are numbered by element in the order of the structure's list, and are given only where an element's atoms differ by 0.05 e or more.", "A Bader charge is not an oxidation state: in a salt it's usually smaller, and in an alloy it also counts how the atoms share the space.", "Our own script averages the atoms' charges, and gives any maximum of the density on a bond between two like atoms of a non-metal or metalloid to those atoms.", "Electrons between the atoms, as in an electride, count as an atom's unless the density has a maximum there.", "The remaining notes are on the crystal's structure and ground state.", "r²SCAN can give a metal moments that are too large, or that the real one lacks, and can choose the wrong order."], "structure": {"cell": {"a": 3.241, "b": 4.274, "c": 17.581}, "sites": [["Ti", "2a", 0, 0, 0], ["Ti", "4j", 0.5, 0, 0.3765], ["V", "4i", 0, 0, 0.257], ["Ga", "2c", 0.5, 0.5, 0], ["Ga", "4j", 0.5, 0, 0.1405]], "relaxed_in": "r²SCAN", "starting_structure": "a calculated one from the Alexandria database"}, "values": {"mean_charges_e": {"Ti": 1.01, "V": 0.21, "Ga": -1.15}, "charges_of_unlike_sites_e": {"Ga1": -1.27, "Ga2": -1.09}, "mean_basin_volumes_Å3": {"Ti": 11.9, "V": 13.6, "Ga": 19.6}}, "ground_state": {"method": "r²SCAN", "program": "our DFT code", "energy_above_hull_meV_per_atom": 62, "magnetic_order": "antiferromagnetic"}, "notes_on_the_results": {"notes": ["The remaining notes are on the crystal's structure and ground state.", "The crystal lies 62 meV per atom above another structure of this formula, one built by analogy with a form of Ti₃V₂Si₃, in space group P6_3/mcm."]}, "run_times": {"this_property": ["Our DFT code, r²SCAN single point with Bader charges (16 atoms, 360 k-points, spin-polarised): 79 s on 16 vCPUs (AMD EPYC)."]}}